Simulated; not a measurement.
{"formula": "C12H9I2N3Pb", "space_group": "Cc", "property": "band gap", "method": {"name": "HSE06, without phonons or spin–orbit coupling, but for the values that name the coupling", "program": "dft", "known_error": "In our tests on 150 semiconductors to which it gave 1 to 4 eV, HSE06 missed the measured gap by 0.3 eV on average, and was up to about 1 eV too narrow in ionic ones."}, "notes": ["HSE06's band edges were sought on its k-mesh, at points where the ground state's bands lie at or near their edges, and where its own levels pointed to a narrower gap. So a place that symmetry doesn't fix is usually taken from those bands, and is only rough.", "The change that spin–orbit coupling makes to the gap is from HSE06 made self-consistent with it.", "In our tests on five halides of Tl or Pb, HSE06's gap with the coupling was 0.4 to 1.0 eV narrower than the measured one.", "Coordinates of k are in the reciprocal axes of the conventional cell."], "structure": {"cell": {"a": 9.89, "b": 19.403, "c": 8.159, "beta": 115.74}, "sites": [["Pb", "4a", 0.0049, 0.0427, 0.0054], ["C", "4a", 0.0188, 0.3407, 0.0823], ["C", "4a", 0.0345, 0.7869, 0.5939], ["C", "4a", 0.057, 0.277, 0.1857], ["C", "4a", 0.1179, 0.2752, 0.3765], ["C", "4a", 0.1369, 0.1529, 0.3661], ["C", "4a", 0.1574, 0.2132, 0.4671], ["C", "4a", 0.339, 0.2935, 0.0269], ["C", "4a", 0.365, 0.353, 0.1338], ["C", "4a", 0.3749, 0.2303, 0.1101], ["C", "4a", 0.4371, 0.2258, 0.302], ["C", "4a", 0.4656, 0.289, 0.3989], ["C", "4a", 0.4669, 0.1624, 0.3953], ["N", "4a", 0.0326, 0.4014, 0.1683], ["N", "4a", 0.0765, 0.1529, 0.1861], ["N", "4a", 0.4277, 0.3506, 0.3138], ["H", "4a", 0.0097, 0.4456, 0.0964], ["H", "4a", 0.0824, 0.4064, 0.3048], ["H", "4a", 0.1355, 0.3224, 0.4546], ["H", "4a", 0.171, 0.1033, 0.4335], ["H", "4a", 0.2046, 0.2101, 0.6141], ["H", "4a", 0.2898, 0.2991, 0.8803], ["H", "4a", 0.3328, 0.4034, 0.0711], ["H", "4a", 0.3541, 0.1831, 0.0313], ["H", "4a", 0.4425, 0.115, 0.3171], ["I", "4a", 0.2585, 0.0444, 0.862], ["I", "4a", 0.2531, 0.4469, 0.6624]], "relaxed_in": "r²SCAN+rVV10", "starting_structure": "a measured one from the Crystallography Open Database"}, "values": {"band_gap_eV": 2.38, "gap_type": "indirect", "valence_top_at": "zone-boundary point k = (0, 1, 0)", "conduction_bottom_at": "near k = (0.05, 0, 0.41)", "least_direct_gap_eV": 2.53, "least_direct_gap_at": "near k = (0.29, 1, −0.44)", "band_gap_with_spin_orbit_eV": 2.35, "least_direct_gap_with_spin_orbit_eV": 2.51}, "ground_state": {"method": "r²SCAN+rVV10", "program": "dft", "energy_above_hull_meV_per_atom": 147, "band_gap_eV": 1.75, "band_gap_with_spin_orbit_eV": 1.73, "magnetic_order": "none"}, "run_times": {"this_property": ["HSE06 single point with band energies (54 atoms, 20 k-points, bands at 5 k-points): 55 s on 32 vCPUs (AMD EPYC).", "HSE06 single point with band energies (54 atoms, 6 k-points, bands at 3 k-points): 45 s on 16 vCPUs (AMD EPYC).", "HSE06+SOC single point with band energies (54 atoms, 6 k-points, bands at 3 k-points): 3.3 min on 32 vCPUs (AMD EPYC).", "Together these used 2.5 vCPU-hours."]}}